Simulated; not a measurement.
{"formula": "Co4Pd2Pt", "space_group": "Cmmm", "property": "relaxed structure and formation energy", "method": {"name": "r²SCAN", "program": "dft", "known_error": "On magnetic metals in our tests, it missed measured formation enthalpies by 0.08 eV per atom and volumes by 2% on average. Its competing phases and elements may have used any of our builds. Put on one zero, their energies agreed within 0.13 meV per atom in nine of ten, but about one magnetic run in fifty ended in another state."}, "notes": ["A learned potential took the relaxation's first steps, and DFT finished it. No distortion of lower symmetry was looked for, except any that an order of spins or orbitals brings, so the crystal may be unstable against one.", "The values with spin–orbit coupling rest on a further run, with no atom moved and the spins started along c. All the others leave it out.", "The hull is built from a list of measured and predicted phases of these elements, in the same method. Most of those were relaxed by a learned potential and then loosely by DFT, which in a few left the potential's cell as it was.", "In our tests the cohesive energies of 22 transition metals missed by 0.4 eV per atom on average, and a compound carries its elements' errors in proportion.", "The states at the Fermi level are averaged over about 0.1 eV.", "A label such as Co1 counts that element's sites, in the structure's order.", "The formation energy is relative to ferromagnetic fcc Co (lower in r²SCAN than its usual form), fcc Pd (ferromagnetic in r²SCAN, unlike the real metal; the moments lower that metal by about 10 meV per Pd atom) and fcc Pt.", "Our list of phases has no other structure of this formula, so none was compared.", "r²SCAN puts the magnetic metals Cr, Fe and Co too low in energy beside many of their compounds, so one that has been made can seem unstable, most of all where that element is among its competing phases. In our tests, the formation energies of CoSb, Co₂P, Zr₂Co, HfCo₂, FeGe, FeSi and Cr₃Si lay about 0.1 to 0.2 eV per atom above measured ones, but those of Pt's alloys with Cr or Fe (CrPt₃, FePt, FePt₃ and Fe₃Pt) lay about as far below.", "r²SCAN can give a metal moments that are too large, or that the real one lacks, and can choose the wrong order."], "structure": {"cell": {"a": 2.647, "b": 25.938, "c": 2.644}, "sites": [["Co", "4i", 0, 0.0725, 0], ["Co", "4j", 0, 0.3664, 0.5], ["Pd", "4i", 0, 0.204, 0], ["Pt", "2c", 0.5, 0, 0.5]], "relaxed_in": "r²SCAN", "before_relaxation": {"source": "a calculated one from the Alexandria database", "space_group": "Cmmm", "cell": {"a": 2.663, "b": 26.104, "c": 2.659}, "sites": [["Co", "4i", 0, 0.0728, 0], ["Co", "4j", 0, 0.3676, 0.5], ["Pd", "4i", 0, 0.2038, 0], ["Pt", "2c", 0.5, 0, 0.5]]}}, "values": {"formation_energy_eV_per_atom": 0.024, "energy_above_hull_meV_per_atom": 102, "cohesive_energy_eV_per_atom": 4.66, "band_gap_eV": 0.0, "states_at_fermi_level_per_eV_per_atom": 0.77, "unenhanced_sommerfeld_coefficient_mJ_per_K2_per_mol_of_atoms": 1.82, "density_g_per_cm3": 11.78, "volume_Å3_per_atom": 12.96, "magnetic_order": "ferromagnetic", "kind_of_order_is_decided_in_this_method": true, "net_moment_μB_per_formula_unit": 8.68, "formation_energy_with_spin_orbit_eV_per_atom": 0.028, "band_gap_with_spin_orbit_eV": 0.0, "states_at_fermi_level_with_spin_orbit_per_eV_per_atom": 0.76, "dimensions_of_bonding": 3, "is_polar": false, "nearest_neighbours_Å": {"Co–Co": 2.45, "Co–Pd": 2.62, "Pt–Pt": 2.64}, "neighbours": {"Co1": "8 Co (4 at 2.45, 2 at 2.64 and 2 at 2.65 Å) and 4 Pt at 2.65 Å [cuboctahedron]", "Co2": "8 Co (4 at 2.45, 2 at 2.64 and 2 at 2.65 Å) and 4 Pd at 2.62 Å [cuboctahedron]", "Pd": "4 Co at 2.62 Å and 6 Pd (2 at 2.64, 2 at 2.65 and 2 at 2.73 Å)", "Pt": "4 Pt (2 at 2.64 and 2 at 2.65 Å) and 8 Co at 2.65 Å [cuboctahedron]"}, "lowest_mixture_of_other_formulas": [{"formula": "Co3Pt", "space_group": "P6_3/mmc", "share_of_atoms": 0.571, "formation_energy_eV_per_atom": -0.117, "structure_is_from": "the Materials Project"}, {"formula": "CoPd2", "space_group": "I4/mmm", "share_of_atoms": 0.429, "formation_energy_eV_per_atom": -0.025, "structure_is_from": "Alexandria"}], "energy_above_that_mixture_meV_per_atom": 102}, "run_times": {"relaxation_and_ground_state": ["The learned potential PET-OMat, first guess at the structure, which DFT may not use (7 atoms): 15 s on 4 vCPUs (AMD EPYC).", "r²SCAN single point, 10 runs (7 atoms): from 14 s (90 k-points, spin-polarised) to 48 s (484 k-points, spin-polarised, light settings) on 4 vCPUs (Intel Xeon), summing to 5.7 min.", "r²SCAN single point, 23 runs (spin-polarised): from 16 s (14 atoms, 242 k-points, light settings) to 1.7 min (14 atoms, 288 k-points, light settings) on 16 vCPUs (Intel Xeon), summing to 20 min.", "r²SCAN relaxation, 5 runs (spin-polarised): from 22 s (7 atoms, 400 k-points, 6 steps) to 2.6 min (14 atoms, 315 k-points, 8 steps) on 16 vCPUs (Intel Xeon), summing to 6.9 min.", "r²SCAN single point with band energies (7 atoms, 960 k-points, bands at 431 k-points, spin-polarised): 45 s on 16 vCPUs (Intel Xeon).", "r²SCAN single point with density of states (7 atoms, 264 k-points, 2,112-point k-mesh for the density of states, spin-polarised): 34 s on 16 vCPUs (Intel Xeon).", "r²SCAN+SOC single point with density of states (7 atoms, 264 k-points, 2,112-point k-mesh for the density of states): 76 s on 16 vCPUs (Intel Xeon).", "Together these used 8.2 vCPU-hours."]}}